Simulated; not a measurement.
{"formula": "UO2Br", "space_group": "Cmcm", "property": "relaxed structure and formation energy", "method": {"name": "r²SCAN+rVV10", "program": "dft", "known_error": "On compounds of Pa to Cm in our tests, with or without rVV10, it missed over 50 measured formation enthalpies by 0.07 to 0.08 eV per atom and 147 volumes by 2.2% on average."}, "notes": ["The values with spin–orbit coupling rest on a further run, with no atom moved and the spins started along c. All the others leave it out. With Pa to Cm we haven't tested the coupling's effect on the formation energy against measurement, and it can differ much between functionals and between programs.", "The hull is built from a list of measured and predicted phases of these elements, in the same method. Most of those were relaxed by a learned potential and then loosely by DFT, which in a few left the potential's cell as it was.", "In our tests the cohesive energies of Th to Cm missed by up to 1 eV per atom.", "A label such as O1 counts that element's sites, in the structure's order.", "The formation energy is relative to α-U, O₂ molecules and solid Br₂.", "Our list of phases has no other structure of this formula, so none was compared.", "A partly filled 5f shell has several states in r²SCAN, and a calculation can end in one that is up to 0.1 eV per atom above the lowest, with another gap and another ranking of the magnetic orders.", "The moments on uranium are the spins alone, without the orbital moment, which opposes the spin and is usually as large or larger. The real moments on uranium, and their order, may be quite different, or they may vanish.", "Uranium has no stable isotope, so this crystal is radioactive.", "With spin–orbit coupling a gap in r²SCAN+rVV10 is usually too narrow, so it needn't be nearer the real one than the gap without.", "r²SCAN+rVV10 can choose the wrong magnetic order, or give one to a crystal that really has none."], "values": {"formation_energy_eV_per_atom": -2.946, "energy_above_hull_meV_per_atom": 0, "cohesive_energy_eV_per_atom": 6.24, "band_gap_eV": 1.01, "gap_is_direct": false, "least_direct_gap_eV": 1.03, "density_g_per_cm3": 7.0, "volume_Å3_per_atom": 20.74, "magnetic_order": "antiferromagnetic", "kind_of_order_is_decided_in_this_method": true, "net_moment_μB_per_formula_unit": 0.0, "formation_energy_with_spin_orbit_eV_per_atom": -2.981, "band_gap_with_spin_orbit_eV": 0.8, "dimensions_of_bonding": 2, "is_polar": false, "nearest_neighbours_Å": {"U–O": 2.06, "U–Br": 2.95}, "neighbours": {"U": "5 O (2 at 2.06, 2 at 2.17 and 1 at 2.30 Å) and 2 Br at 2.95 Å [distorted UO₅Br₂ pentagonal bipyramid]", "O1": "2 U at 2.06 Å (180° apart)", "O2": "3 U (2 at 2.17 and 1 at 2.30 Å)", "Br": "2 U at 2.95 Å (85° apart)"}, "shortest_distances_of_other_pairs_Å": {"U–U": 3.73}, "lowest_mixture_of_other_formulas": [{"formula": "U2O5", "space_group": "C2/c", "share_of_atoms": 0.583, "formation_energy_eV_per_atom": -3.517, "structure_is_by_analogy": true}, {"formula": "UOBr3", "space_group": "C2/m", "share_of_atoms": 0.417, "formation_energy_eV_per_atom": -2.028, "structure_is_by_analogy": true}], "energy_above_that_mixture_meV_per_atom": -50}, "measured": ["Measured at an unlisted temperature: a = 4.106 Å, b = 20.200 Å and c = 3.980 Å (Levet et al., Acta Crystallographica B 33, 2542, 1977; COD 2106379). The relaxed volume is 0.5% larger. In the measured cell, the relaxed fractional coordinates put every atom within 0.07 Å of its measured place.", "Measured: volume 20.63 Å³/atom (diffraction)."], "structure": {"cell": {"a": 4.114, "b": 20.158, "c": 4.001}, "sites": [["U", "4c", 0, 0.078, 0.25], ["O", "4c", 0, 0.5778, 0.25], ["O", "4c", 0, 0.9641, 0.25], ["Br", "4c", 0, 0.8143, 0.25]], "relaxed_in": "r²SCAN+rVV10", "before_relaxation": {"source": "a measured one from the Crystallography Open Database", "space_group": "Cmcm", "cell": {"a": 4.106, "b": 20.2, "c": 3.98}, "sites": [["U", "4c", 0, 0.0782, 0.25], ["O", "4c", 0, 0.5808, 0.25], ["O", "4c", 0, 0.9645, 0.25], ["Br", "4c", 0, 0.8147, 0.25]]}}, "notes_on_the_results": {"notes": ["DFT reaches this structure both by itself and after a learned potential has taken the relaxation's first steps. No distortion of lower symmetry was looked for, except any that an order of spins or orbitals brings, so the crystal may be unstable against one.", "Through its 5 O and 2 Br, U shares edges with 4 U, and corners with 2 U.", "The strongest bonds, judged by their lengths, form layers, and the shortest contact between those is Br–Br at 3.87 Å.", "The relaxed crystal is itself among the listed phases, one from the Materials Project, and the Materials Project or the COD lists a sample in its space group.", "In its magnetic order, a distortion shifts atoms by up to 0.06 Å, which is averaged out in the structure that is given. Before that averaging, U has 5 O at 2.06 to 2.30 Å.", "Its gap is called direct or indirect in the zone of the magnetic cell, which is twice as large as the crystal's primitive cell and folds its bands. r²SCAN puts the filled 5f levels of uranium too high and the empty ones too low, so the real gap may be much wider than r²SCAN's, as it was by 1.5 to 2 eV in our tests of three dioxides."]}, "run_times": {"relaxation_and_ground_state": ["r²SCAN+rVV10 single point, 11 runs: from 14 s (8 atoms, 100 k-points, light settings) to 43 s (8 atoms, 240 k-points, spin-polarised) on 4 vCPUs (AMD EPYC), summing to 5.2 min.", "r²SCAN+rVV10 single point, 7 runs (16 atoms, spin-polarised, light settings): from 14 s (60 k-points) to 42 s (50 k-points) on 16 vCPUs (AMD EPYC), summing to 3.0 min.", "r²SCAN+rVV10 relaxation, 5 runs (spin-polarised): from 28 s (8 atoms, 270 k-points, 2 steps) to 3.3 min (16 atoms, 120 k-points, 5 steps) on 16 vCPUs, summing to 7.3 min.", "r²SCAN+rVV10 relaxation (16 atoms, 50 k-points, spin-polarised, 12 steps): 6.8 min on 32 vCPUs (AMD EPYC).", "r²SCAN+rVV10 relaxation, with its SCF unconverged (16 atoms, 50 k-points, spin-polarised): 89 s on 16 vCPUs (AMD EPYC).", "r²SCAN+rVV10 single point with band energies, 3 runs (16 atoms, spin-polarised): from 46 s (24 k-points, bands at 15 k-points) to 1.7 min (120 k-points, bands at 135 k-points) on 16 vCPUs, summing to 3.6 min.", "r²SCAN+rVV10+SOC single point with band energies, 2 runs (16 atoms, 24 k-points): 3.3 min (bands at 15 k-points) and 13 min (with a search for the band edges over many further k-points) on 16 vCPUs (AMD EPYC).", "Together these used 13 vCPU-hours."]}}